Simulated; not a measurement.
{"formula": "LaGa2Al", "space_group": "C2/m", "property": "relaxed structure and formation energy", "method": {"name": "r²SCAN", "program": "dft", "known_error": "On alloys and other crystals with few anions or none in our tests, it missed measured formation enthalpies by 0.05 eV per atom and volumes by 1.5% on average. Its competing phases and elements may have used any of our builds. Put on one zero, their energies agreed within 0.13 meV per atom in nine of ten, but about one magnetic run in fifty ended in another state."}, "notes": ["A learned potential took the relaxation's first steps, and DFT finished it. No distortion of lower symmetry was looked for, except any that an order of spins or orbitals brings, so the crystal may be unstable against one.", "The hull is built from a list of measured and predicted phases of these elements, in the same method. Most of those were relaxed by a learned potential and then loosely by DFT, which in a few left the potential's cell as it was.", "The states at the Fermi level are averaged over about 0.1 eV.", "A label such as Ga1 counts that element's sites, in the structure's order.", "The formation energy is relative to double hcp La, α-Ga and fcc Al."], "structure": {"cell": {"a": 11.707, "b": 4.265, "c": 7.286, "beta": 107}, "sites": [["La", "4i", 0.109, 0, 0.2947], ["Ga", "4i", 0.3955, 0, 0.3916], ["Ga", "4i", 0.4032, 0, 0.0409], ["Al", "4i", 0.1859, 0, 0.8201]], "relaxed_in": "r²SCAN", "before_relaxation": {"source": "a guess, made by putting other elements into another crystal's structure, and relaxing or resizing it with learned potentials", "space_group": "C2/m", "cell": {"a": 11.647, "b": 4.277, "c": 7.236, "beta": 106.25}, "sites": [["La", "4i", 0.1101, 0, 0.2961], ["Ga", "4i", 0.3959, 0, 0.3896], ["Ga", "4i", 0.4029, 0, 0.0401], ["Al", "4i", 0.1857, 0, 0.8197]]}}, "values": {"formation_energy_eV_per_atom": -0.667, "energy_above_hull_meV_per_atom": 0, "cohesive_energy_eV_per_atom": 3.97, "band_gap_eV": 0.0, "states_at_fermi_level_per_eV_per_atom": 0.16, "unenhanced_sommerfeld_coefficient_mJ_per_K2_per_mol_of_atoms": 0.38, "density_g_per_cm3": 5.83, "volume_Å3_per_atom": 21.74, "magnetic_order": "none", "dimensions_of_bonding": 3, "is_polar": false, "nearest_neighbours_Å": {"Ga–Ga": 2.49, "Ga–Al": 2.58, "La–Ga": 3.14}, "neighbours": {"La": "9 Ga at 3.14 to 3.51 Å and 4 Al (1 at 3.31, 2 at 3.49 and 1 at 3.67 Å)", "Ga1": "2 Ga at 2.49 and 2.58 Å, 2 Al at 2.64 Å and 5 La (2 at 3.14, 1 at 3.22 and 2 at 3.51 Å)", "Ga2": "2 Ga at 2.51 and 2.58 Å, 3 Al (1 at 2.58 and 2 at 2.70 Å) and 4 La (2 at 3.22 and 2 at 3.34 Å)", "Al": "5 Ga (1 at 2.58, 2 at 2.64 and 2 at 2.70 Å), 4 La (1 at 3.31, 2 at 3.49 and 1 at 3.67 Å) and 2 Al at 3.37 Å"}, "lowest_mixture_of_other_formulas": [{"formula": "LaGa2Al2", "space_group": "I4/mmm", "share_of_atoms": 0.625, "formation_energy_eV_per_atom": -0.551, "structure_is_from": "the Materials Project"}, {"formula": "LaGa2", "space_group": "P6/mmm", "share_of_atoms": 0.375, "formation_energy_eV_per_atom": -0.819, "structure_is_from": "the Materials Project"}], "energy_above_that_mixture_meV_per_atom": -16}, "notes_on_the_results": {"notes": ["Learned potentials relaxed some other structures of this formula and put them higher, and DFT didn't calculate them. The nearest is in space group Cmcm, and is estimated to lie about 70 meV per atom higher.", "The relaxed crystal is itself among the listed phases, one built by analogy with a form of LaZn₂Al.", "No moments survive from a start with parallel spins.", "It has no gap, as the valence and conduction bands overlap, by at least 0.66 eV."]}, "run_times": {"relaxation_and_ground_state": ["The learned potential PET-MAD, first guess at the structure, which DFT may not use (8 atoms): 10 s on 4 vCPUs (AMD EPYC).", "r²SCAN single point, 3 runs (8 atoms): from 11 s (192 k-points, light settings) to 18 s (192 k-points, spin-polarised, light settings) on 4 vCPUs (AMD EPYC), summing to 42 s.", "r²SCAN single point (8 atoms, 576 k-points): 10 s on 16 vCPUs (AMD EPYC).", "r²SCAN relaxation (8 atoms, 240 k-points, 5 steps): 11 s on 16 vCPUs (AMD EPYC).", "r²SCAN single point with band energies, 2 runs (8 atoms, 288 k-points): 13 s (bands at 369 k-points) and 23 s (bands at 1,193 k-points) on 16 vCPUs (AMD EPYC).", "r²SCAN single point with band energies, 2 runs (8 atoms, 288 k-points): 15 s (bands at 40 k-points) and 18 s (bands at 44 k-points) on 4 vCPUs (AMD EPYC).", "Together these used 21 vCPU-minutes."]}}